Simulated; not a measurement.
{"formula": "MnPd12Bi3", "space_group": "P4/mmm", "property": "Bader charges", "method": {"name": "r²SCAN, with Bader's analysis of the density", "program": "our DFT code", "known_error": "In our tests on over 100 crystals, our DFT code's and VASP's mean charges of an element differed by 0.01 e in the median, and by about 0.3 e at most, in perchlorates, where our DFT code's match a calculation with all the electrons."}, "notes": ["Sites are numbered by element in the order of the structure's list, and are given only where an element's atoms differ by 0.05 e or more.", "A Bader charge is not an oxidation state: in a salt it's usually smaller, and in an alloy it also counts how the atoms share the space.", "Our own script averages the atoms' charges, and gives any maximum of the density on a bond between two like atoms of a non-metal or metalloid to those atoms.", "Electrons between the atoms, as in an electride, count as an atom's unless the density has a maximum there.", "The values leave out spin–orbit coupling.", "The remaining notes are on the crystal's structure and ground state.", "r²SCAN can give a metal moments that are too large, or that the real one lacks, and can choose the wrong order."], "caution": "The crystal's structure or ground state is in some doubt; see the notes after the results.", "structure": {"cell": {"a": 4.06, "c": 16.155}, "sites": [["Mn", "1a", 0, 0, 0], ["Pd", "1c", 0.5, 0.5, 0], ["Pd", "1d", 0.5, 0.5, 0.5], ["Pd", "2h", 0.5, 0.5, 0.2491], ["Pd", "4i", 0, 0.5, 0.116], ["Pd", "4i", 0, 0.5, 0.3726], ["Bi", "1b", 0, 0, 0.5], ["Bi", "2g", 0, 0, 0.2374]], "relaxed_in": "r²SCAN", "starting_structure": "a calculated one from the Alexandria database"}, "values": {"mean_charges_e": {"Mn": 0.95, "Pd": -0.25, "Bi": 0.69}, "charges_of_unlike_sites_e": {"Pd1": -0.29, "Pd2": -0.23, "Pd3": -0.23, "Pd4": -0.3, "Pd5": -0.21}, "mean_basin_volumes_Å3": {"Mn": 11.3, "Pd": 16.6, "Bi": 18.6}}, "ground_state": {"method": "r²SCAN", "program": "our DFT code", "energy_above_hull_meV_per_atom": 4, "magnetic_order": "antiferromagnetic", "kind_of_order_is_decided_in_this_method": false}, "notes_on_the_results": {"notes": ["The remaining notes are on the crystal's structure and ground state.", "The magnetic order is undecided, since the lowest states are too close to rank with confidence."]}, "run_times": {"this_property": ["Our DFT code, r²SCAN single point with Bader charges (32 atoms, 512 k-points, spin-polarised): 9.0 min on 16 vCPUs (Intel Xeon)."]}}